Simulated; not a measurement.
{"formula": "Nb3Au", "space_group": "Pm-3n", "property": "sound speeds, the Debye temperature, and rough estimates of the thermal conductivity", "method": {"name": "Christoffel's equation for sound, starting from the crystal as relaxed in vdW-DF3-opt2", "program": "VASP 6.6.1", "run_in": "vdW-DF3-opt2", "by_quantity": ["Debye temperature, longitudinal speed of sound, transverse speed of sound: vdW-DF3-opt2, from the elastic constants"], "in_general": "The elastic constants, from strained cells in the ground state's own method, give the speeds and the Debye temperature. Cahill's model gives the conductivity of a glass, and Slack's formula a rough one for the crystal, with no scattering calculated and the anharmonicity guessed from Poisson's ratio. In our test on 51 measured crystals, with r²SCAN's elastic constants, Slack's was typically off by a factor of 2.6, either way. The ground state's own program gives the stresses. Our own scripts fit the elastic constants to them, and apply the published formulas."}, "structure": {"cell": {"a": 5.202}, "sites": [["Nb", "6c", 0.25, 0, 0.5], ["Au", "2a", 0, 0, 0]], "relaxed_in": "vdW-DF3-opt2", "starting_structure": "a measured one from the Crystallography Open Database"}, "values": {"longitudinal_sound_speed_of_a_polycrystal_in_km/s": 4.98, "shear_sound_speed_of_a_polycrystal_in_km/s": 2.38, "Debye_mean_of_the_sound_speeds_in_km/s": 2.6, "highest_sound_speed_in_any_direction_in_km/s": 5.66, "lowest_sound_speed_in_any_direction_in_km/s": 1.87, "acoustic_impedance_of_a_polycrystal_in_MRayl": 55.9, "Debye_temperature_from_the_elastic_constants_in_K": 297, "least_lattice_thermal_conductivity_at_300_K_by_Cahill's_model_in_W/(m_K)": 0.73, "lattice_thermal_conductivity_at_300_K_by_Slack's_formula_in_W/(m_K)": null}, "notes_on_the_results": {"notes": ["Sound, from the elastic constants by VASP's vdW-DF3-opt2: in a polycrystal 4.98 km/s lengthwise and 2.38 in shear, from a bulk modulus of 193 GPa, a shear modulus of 63.7 GPa and a density of 11.22 g/cm³. Its acoustic impedance is 55.9 MRayl.", "The three waves' speeds in km/s are 5.66, 1.87 and 1.87 along a. Over all directions they range from 1.87 to 5.66.", "Debye temperature: 297 K, from a mean speed of 2.60 km/s, which is over the single crystal's directions and weights the slowest waves most.", "Cahill's model gives 0.73 W/(m K) at 300 K for the conductivity that its lattice would have as a glass, which is roughly the least that it could have.", "In vdW-DF3-opt2 it is a metal, whose electrons carry and scatter heat, so Slack's estimate is left out."]}, "run_times": {"this_calculation": ["The learned potential PET-OMat, finite-difference Hessian to precondition DFT's relaxation, 2 runs (8 atoms): 11 to 13 s each on 4 vCPUs (AMD EPYC).", "VASP, vdW-DF3-opt2 relaxation in a fixed cell for the elastic constants, 2 runs (8 atoms, 13×13×13 k-mesh, 4 steps): 27 to 34 min each on 16 vCPUs.", "Together these used 16 vCPU-hours."]}}